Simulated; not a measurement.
{"formula": "Th3Sb4", "space_group": "I-43d", "property": "Bader charges", "method": {"name": "r²SCAN+rVV10, with Bader's analysis of the density", "program": "our DFT code", "known_error": "In our tests on over 100 crystals, our DFT code's and VASP's mean charges of an element differed by 0.01 e in the median, and by about 0.3 e at most, in perchlorates, where our DFT code's match a calculation with all the electrons."}, "notes": ["A Bader charge is not an oxidation state: in a salt it's usually smaller, and in an alloy it also counts how the atoms share the space.", "Our own script averages the atoms' charges, and gives any maximum of the density on a bond between two like atoms of a non-metal or metalloid to those atoms.", "The values leave out spin–orbit coupling.", "The remaining notes are on the crystal's structure and ground state.", "The ground state's two gaps alone don't show whether spin–orbit coupling has inverted the bands.", "With spin–orbit coupling a gap in r²SCAN+rVV10 is usually too narrow, unless the bands are inverted, so it needn't be nearer the real one than the gap without."], "caution": "The crystal's structure or ground state is in some doubt; see the notes after the results.", "structure": {"cell": {"a": 9.423}, "sites": [["Th", "12a", 0.375, 0, 0.25], ["Sb", "16c", 0.0794, 0.0794, 0.0794]], "relaxed_in": "r²SCAN+rVV10", "starting_structure": "a measured one from the Crystallography Open Database"}, "values": {"mean_charges_e": {"Th": 1.76, "Sb": -1.32}, "mean_basin_volumes_Å3": {"Th": 24.3, "Sb": 34.1}}, "ground_state": {"method": "r²SCAN+rVV10", "program": "our DFT code", "energy_above_hull_meV_per_atom": 0, "magnetic_order": "none"}, "notes_on_the_results": {"notes": ["The remaining notes are on the crystal's structure and ground state.", "In r²SCAN+rVV10, a gap as narrow as this crystal's is often half the real one, or less."]}, "run_times": {"this_property": ["Our DFT code, r²SCAN+rVV10 single point with Bader charges (14 atoms, 5×5×5 k-mesh): 42 s on 4 vCPUs (AMD EPYC)."]}}